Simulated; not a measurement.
{"formula": "Ca2Pd3Bi4", "space_group": "I4/mmm", "property": "relaxed structure and formation energy", "method": {"name": "r²SCAN+rVV10", "program": "dft"}, "notes": ["A learned potential took the relaxation's first steps, and DFT finished it. No distortion of lower symmetry was looked for, except any that an order of spins or orbitals brings, so the crystal may be unstable against one.", "The values with spin–orbit coupling rest on a further run, with no atom moved. All the others leave it out. In our tests on four compounds of Pb, formation energies lay 0.12 eV per atom below measured enthalpies on average without the coupling, and 0.03 below with it.", "The hull is built from a list of measured and predicted phases of these elements, in the same method. Most of those were relaxed by a learned potential and then loosely by DFT, which in a few left the potential's cell as it was.", "In our tests the cohesive energies of 22 transition metals missed by 0.4 eV per atom on average, and a compound carries its elements' errors in proportion.", "Without spin–orbit coupling, which lowers free atoms of Tl, Pb, Bi and Po, the cohesive energy is too high.", "The states at the Fermi level are averaged over about 0.1 eV.", "A label such as Ca1 counts that element's sites, in the structure's order.", "The formation energy is relative to fcc Ca, fcc Pd (ferromagnetic in r²SCAN+rVV10, unlike the real metal; the moments lower that metal by about 10 meV per Pd atom) and rhombohedral Bi.", "Our list of phases has no other structure of this formula, so none was compared."], "values": {"formation_energy_eV_per_atom": -0.591, "energy_above_hull_meV_per_atom": 37, "cohesive_energy_eV_per_atom": 3.7, "band_gap_eV": 0.0, "states_at_fermi_level_per_eV_per_atom": 0.42, "unenhanced_sommerfeld_coefficient_mJ_per_K2_per_mol_of_atoms": 0.98, "density_g_per_cm3": 9.11, "volume_Å3_per_atom": 25.01, "magnetic_order": "none", "formation_energy_with_spin_orbit_eV_per_atom": -0.554, "band_gap_with_spin_orbit_eV": 0.0, "states_at_fermi_level_with_spin_orbit_per_eV_per_atom": 0.4, "dimensions_of_bonding": 3, "is_polar": false, "nearest_neighbours_Å": {"Pd–Bi": 2.64, "Ca–Pd": 3.16, "Ca–Bi": 3.33}, "neighbours": {"Ca1": "4 Pd at 3.16 Å and 8 Bi (4 at 3.33 and 4 at 3.58 Å) [distorted cuboctahedron]", "Ca2": "8 Bi (4 at 3.50 and 4 at 3.74 Å) and 8 Pd (4 at 3.50 and 4 at 3.59 Å) [1 more Bi at 4.04 Å]", "Pd1": "4 Bi at 2.84 Å, 4 Ca at 3.16 Å and 4 Pd at 3.29 Å", "Pd2": "4 Bi at 2.72 Å, 4 Pd at 3.29 Å and 4 Ca at 3.50 Å", "Pd3": "5 Bi (1 at 2.64 and 4 at 2.76 Å) and 4 Ca at 3.59 Å", "Bi1": "5 Pd (1 at 2.64 and 4 at 2.72 Å) and 4 Ca at 3.50 Å [1 more Ca at 4.04 Å]", "Bi2": "4 Pd at 2.84 Å, 1 Bi at 3.25 Å and 4 Ca at 3.33 Å", "Bi3": "2 Pd at 2.76 Å (115° apart), 4 Bi at 3.29 Å and 4 Ca (2 at 3.58 and 2 at 3.74 Å)"}, "lowest_mixture_of_other_formulas": [{"formula": "CaPdBi", "space_group": "Pnma", "share_of_atoms": 0.417, "formation_energy_eV_per_atom": -0.823, "structure_is_from": "the Materials Project"}, {"formula": "Ca3Pd4Bi8", "space_group": "Pbam", "share_of_atoms": 0.417, "formation_energy_eV_per_atom": -0.562, "structure_is_from": "the Materials Project"}, {"formula": "PdBi", "space_group": "P6_3/mmc", "share_of_atoms": 0.167, "formation_energy_eV_per_atom": -0.306, "structure_is_from": "the Materials Project"}], "energy_above_that_mixture_meV_per_atom": 37}, "structure": {"cell": {"a": 4.65, "c": 41.646}, "sites": [["Ca", "4e", 0, 0, 0.0513], ["Ca", "4e", 0, 0, 0.1871], ["Pd", "4c", 0, 0.5, 0], ["Pd", "4d", 0, 0.5, 0.25], ["Pd", "4e", 0, 0, 0.3475], ["Bi", "4e", 0, 0, 0.284], ["Bi", "4e", 0, 0, 0.4609], ["Bi", "8g", 0, 0.5, 0.1168]], "relaxed_in": "r²SCAN+rVV10", "before_relaxation": {"source": "a guess, made by putting other elements into another crystal's structure, and relaxing or resizing it with learned potentials", "space_group": "I4/mmm", "cell": {"a": 4.686, "c": 41.679}, "sites": [["Ca", "4e", 0, 0, 0.052], ["Ca", "4e", 0, 0, 0.187], ["Pd", "4c", 0, 0.5, 0], ["Pd", "4d", 0, 0.5, 0.25], ["Pd", "4e", 0, 0, 0.3473], ["Bi", "4e", 0, 0, 0.2838], ["Bi", "4e", 0, 0, 0.4612], ["Bi", "8g", 0, 0.5, 0.117]]}}, "notes_on_the_results": {"notes": ["The relaxed crystal is itself among the listed phases, one built by analogy with a form of Ca₂Pd₃Sb₄.", "No lower state came from starting with parallel spins."], "on_the_method": {"known_error": "On compounds with a large volume per atom in our tests, it missed measured formation enthalpies by 0.06 eV per atom and volumes by 1.7% on average. Its competing phases and elements may have used any of our builds. Put on one zero, their energies agreed within 0.13 meV per atom in nine of ten, but about one magnetic run in fifty ended in another state."}}, "run_times": {"relaxation_and_ground_state": ["The learned potential PET-MAD, first guess at the structure, which DFT may not use (18 atoms): 11 s on 4 vCPUs (AMD EPYC).", "r²SCAN+rVV10 single point, 2 runs (18 atoms): 12 s (25 k-points, spin-polarised) and 25 s (81 k-points, light settings) on 4 vCPUs.", "r²SCAN+rVV10 single point, 3 runs (18 atoms): from 13 s (81 k-points, spin-polarised, light settings) to 21 s (256 k-points) on 16 vCPUs (Intel Xeon), summing to 49 s.", "r²SCAN+rVV10 relaxation (18 atoms, 81 k-points, 5 steps): 25 s on 16 vCPUs (Intel Xeon).", "r²SCAN+rVV10 single point with band energies (18 atoms, 121 k-points, bands at 71 k-points): 29 s on 16 vCPUs (Intel Xeon).", "r²SCAN+rVV10 single point with density of states (18 atoms, 49 k-points, 392-point k-mesh for the density of states): 27 s on 16 vCPUs (Intel Xeon).", "r²SCAN+rVV10+SOC single point with density of states (18 atoms, 49 k-points, 392-point k-mesh for the density of states): 47 s on 16 vCPUs (Intel Xeon).", "Together these used 50 vCPU-minutes."]}}